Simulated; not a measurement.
{"formula": "V2O3", "space_group": "P-1", "property": "band gap", "method": {"name": "HSE06, without phonons or spin–orbit coupling", "program": "dft", "known_error": "In our tests on seven magnetic oxides of Ti or V, HSE06's gap was 0.9 to 2.2 eV wider than the measured one."}, "notes": ["Whether the gap is direct is judged in the zone of the magnetic cell, which is twice as large as the crystal's primitive cell and folds its bands.", "Excitations within a partly filled d shell can absorb light far below this gap.", "The remaining notes are on the crystal's structure and ground state.", "r²SCAN+U can choose the wrong magnetic order, or give one to a crystal that really has none.", "With a U, an order of the d orbitals can distort a crystal far more than it really does."], "caution": "The crystal's structure or ground state is in some doubt; see the notes after the results.", "structure": {"cell": {"a": 3.026, "b": 7.525, "c": 13.039, "alpha": 98.7, "beta": 90.99, "gamma": 90.95}, "sites": [["V", "2i", 0.2341, 0.3205, 0.2797], ["V", "2i", 0.2435, 0.9545, 0.8855], ["V", "2i", 0.2436, 0.672, 0.2168], ["V", "2i", 0.2484, 0.3115, 0.9843], ["V", "2i", 0.2497, 0.3709, 0.5694], ["V", "2i", 0.2582, 0.0046, 0.601], ["O", "2i", 0.2342, 0.1864, 0.8269], ["O", "2i", 0.2365, 0.1318, 0.4739], ["O", "2i", 0.2404, 0.4537, 0.4248], ["O", "2i", 0.2524, 0.8538, 0.7112], ["O", "2i", 0.2525, 0.8817, 0.027], ["O", "2i", 0.2569, 0.5521, 0.0749], ["O", "2i", 0.2614, 0.7972, 0.3623], ["O", "2i", 0.2642, 0.2247, 0.1321], ["O", "2i", 0.2754, 0.4861, 0.7304]], "relaxed_in": "r²SCAN+U (U = 1 eV on V)", "starting_structure": "a calculated one from the Materials Project"}, "values": {"band_gap_eV": 2.53, "gap_type": "indirect", "least_direct_gap_eV": 2.58, "sizes_of_the_largest_moments_within_atomic_spheres_μB": {"V": 1.53}}, "measured": ["Measured on V2O3 (phase not stated): band gap 0.6 eV (approximate, insulating phase below about 150 K).", "Measured on V2O3 (C2/c): band gap 0.6 eV (at an unstated temperature).", "Measured on V2O3 (phase not stated): band gap 0.66 eV (70 K).", "Measured on V2O3 (monoclinic, C2/c): optical gap 0.66 eV (low-temperature insulating phase).", "Measured on V2O3 (monoclinic, C2/c): ordered moment 1.2 μB (for V, antiferromagnetic phase).", "Measured on V2O3 (phase not stated): ordered moment 1.2 μB (for V, antiferromagnetic insulating phase).", "Measured on V2O3 (phase not stated): ordered moment 1.2 μB (for V, antiferromagnetic phase)."], "ground_state": {"method": "r²SCAN+U", "program": "dft", "energy_above_hull_meV_per_atom": 33, "band_gap_eV": 1.17, "magnetic_order": "antiferromagnetic"}, "notes_on_the_results": {"notes": ["The remaining notes are on the crystal's structure and ground state.", "The crystal's relaxation began in space group P2_1/m with 30 atoms in the primitive cell, and didn't keep that symmetry.", "The crystal lies 33 meV per atom above another structure of this formula, a measured one (COD 1532125) in space group C2/c."]}, "run_times": {"this_property": ["HSE06 single point with band energies (60 atoms, 16 k-points, bands at 6 k-points, spin-polarised): 2.8 min on 32 vCPUs (AMD EPYC)."]}}